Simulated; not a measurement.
{"formula": "BaPd2Si2", "space_group": "Cmcm", "property": "optical response and colour of a metal", "method": {"name": "r²SCAN", "program": "dft", "known_error": "In our tests on 21 metals, its reflectance near 633 nm missed the measured one by 4 percentage points in the median, but by 19 to 28 in copper, TiN and AuAl₂, and in an earlier test by 38 in VN."}, "notes": ["The spectrum is that of independent particles, without local fields or spin–orbit coupling. The free electrons' damping isn't calculated, but taken as 0.1 eV. The transitions between bands are smeared by 0.1 eV, and their lifetimes, which would smooth peaks and dips, are left out.", "A reflectance is a flat surface's at normal incidence, and the colour is that of its mirror reflection in daylight. They and ε are means over polarisations. The film is free-standing and has that mean ε, and the sunlight is AM1.5G. The sphere is far smaller than the wavelength, and a value for a range is a mean over photon energy.", "The lowest plasmon is taken as the first energy at which ε₁ rises through zero with an ε₂ under 2, or under 5 if that zero is sharp. The strongest peak of energy loss can lie far higher. Over 8 eV ε₁ often grazes zero, so the plasmon can be many eV wide, and another zero could have counted. Its energy hasn't been tested against measurement."], "caution": "The crystal's structure or ground state is in some doubt; see the notes after the results.", "values": {"unscreened_plasma_energy_of_free_electrons_eV": 3.44, "least_unscreened_plasma_energy_over_polarisations_eV": 3.07, "polarisation_of_plasmon_and_onset": "along b", "lowest_plasmon_eV": 11.6, "interband_onset_eV": null, "reflectance_percent": {"450 nm": 39, "550 nm": 49, "633 nm": 49, "650 nm": 48}, "permittivity_at_633_nm": {"ε1": -0.47, "ε2": 18}, "interband_ε2": {"0.5 eV": 21, "0.75 eV": 16, "1 eV": 12, "1.25 eV": 11, "1.5 eV": 21, "2 eV": 17, "3 eV": 7.6, "5 eV": 5.6}, "plasmonic_quality_−ε1/ε2_at_633_nm": 0.03, "colour_CIELAB": {"L*": 75, "a*": -1, "b*": 10, "C*": 10}, "sunlight_absorbed_by_an_opaque_piece_percent": 52, "daylight_through_a_10_nm_film_percent": 34, "width_of_hyperbolic_range_eV": 0.0, "absorption_of_a_small_sphere_in_water_um2_per_um3": {"400 to 700 nm": 21, "700 to 1350 nm": 8.1}, "mean_interband_ε2_from_800_to_2500_nm": 15}, "structure": {"cell": {"a": 6.993, "b": 5.623, "c": 11.488}, "sites": [["Ba", "4c", 0, 0.2072, 0.25], ["Pd", "8e", 0.2028, 0, 0], ["Si", "8f", 0, 0.3163, 0.5676]], "relaxed_in": "r²SCAN", "starting_structure": "a calculated one, made by putting other elements into a structure from the Materials Project or the Crystallography Open Database and relaxing it with the learned potential PET-OMat"}, "ground_state": {"method": "r²SCAN", "program": "dft", "energy_above_hull_meV_per_atom": 22, "magnetic_order": "none"}, "notes_on_the_results": {"notes": ["The free electrons' plasma energy is 3.44 eV (3.1 along a, 3.8 along b and 3.4 along c). The plasmon is given for light polarised along b, where the crystal conducts best. That polarisation's ε₁ first rises through zero at 1.01 eV, but with an ε₂ of 15 that is too damped to count as a plasmon. The lowest zero that is sharp, or has little loss, is the plasmon at 11.60 eV.", "Up to 8 eV, the mean ε₂ of the transitions between bands has local peaks of 22 at 1.6 eV and 8.3 at 4.2 eV. For light polarised along b, the ε₂ of the transitions between bands is already over 1 at 0.3 eV, the lowest energy that is looked at, so no onset is given. A clear window, in which it stays under 1 just above the plasmon, is looked for only where the plasmon lies under 5 eV.", "At 633 nm, by axis, ε is 0.56 + 24i along a, −6.0 + 23i along b and 4.0 + 6.5i along c. Depending on the polarisation, it reflects 56% along a, 61% along b and 28% along c, a contrast of 33 points.", "The absorption of a small sphere of it in water has no strong, clear peak between 0.5 and 5 eV, but rises to 64 μm² per μm³ by 5 eV. The sphere's plasmon needs ε₁ near −3.5 and a small ε₂.", "From 4.17 eV to 8 eV, the highest that is looked at, ε₁ is negative for one polarisation and positive for another, and that is the widest of several such stretches. But to count as hyperbolic it has to be larger in size than ε₂ in both, and no such range is 0.05 eV wide. Within that stretch it comes nearest at 4.68 eV, where ε is −1.9 + 6.7i along a, −0.02 + 5.5i along b and 1.8 + 5.2i along c.", "The remaining notes are on the crystal's structure and ground state.", "The crystal lies 22 meV per atom above another structure of this formula, one built by analogy with a form of BaPt₂Si₂, in space group C2/c."]}, "run_times": {"this_property": ["r²SCAN single point with independent-particle optics (10 atoms, 256 k-points, 94 empty bands, k·p interpolation between the k-points): 42 min on 4 vCPUs (AMD EPYC)."]}}